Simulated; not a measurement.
{"fragment": "Mo(CO)2", "formula": "MoC2O2", "covered_by": "N*, 12 in the cell, or 10.7 a nm²", "face": "Mo(110)", "about": "Part of a network of reactions for the thermal atomic layer deposition of Mo on itself. The slab was cut from the crystal at rev-vdW-DF2's lattice (a = 3.149 Å), and is 6.7 Å thick, with its lowest 50% of atoms held. In rev-vdW-DF2's tests of this slab with Cl, CO and an adatom, a finer k-mesh than the energies' moved an energy of adsorption by up to 0.03 eV (1.5%), a wider cell (where the site was the same) by 0.02 eV (0.8%), and more held layers by 0.02 eV (0.9%), where the percentages are of those energies' mean size. ", "method": "Plane-wave PAW DFT in our DFT code. rev-vdW-DF2 made the structures and vibrations, from starts that learned potentials proposed, and r²SCAN+rVV10, optB88-vdW and RPBE are single points on those structures. optB88-vdW is close kin to rev-vdW-DF2, so their agreement shows little. RPBE has no dispersion, so it binds large fragments too weakly, to the slab and to each other. A star marks what is adsorbed. Energies are electronic, with no zero-point energy unless they say so. PET-MAD ran with D3 dispersion. The slab is Mo64, with its lowest 32 atoms held, in a cell of 1.12 nm² by 25 Å, with a dipole correction. Its k-mesh is 2×2 shifted for structures and 3×3 for energies, which are extrapolated from a Gaussian smearing of 0.2 eV. Each energy had a search for lower electronic states. rev-vdW-DF2's also tested for a magnet, and the other methods have spin only where it found one. In a bond or a structure the slab's atoms are marked (s) and the layer's (l), and z is from the slab's highest atom under the layer alone. Atoms count as bonded within 1.22 times the sum of their covalent radii plus 0.1 Å, and hollows of different stacking aren't told apart. Wavenumbers are with the slab held still, so by the reduced mass the stretch of a bond to one of its atoms is too low, by up to about half where that atom is much the lighter. The layer is held still too, so the stretch of a heavy atom's bond to one of its light atoms can be several times too low. The layer's copies are spectators, and whatever the equation names is added to them. Every structure has that same count, which stay whole on the slab but are arranged anew, and its energy is taken against the layer alone, as its own search arranged it, which needn't be the lowest way. What is added can squeeze the spectators into the rest of a small cell, which can cost more than on a wide face at this coverage. Only a metal atom that is added, bare or in a complex, may bond to spectators, and not if one of its ligands is their like. Any other bond to one counts as another species, and so as another step. Whether such a layer would form, or last at a process's temperature, isn't tested here.", "the_layer_alone_in_rev-vdW-DF2": {"copies_by_their_bonds": {"N to 3 Mo": 8, "N to 5 Mo": 2, "N to 4 Mo": 2}}, "known_errors": ["Against 9 binding energies of H, O and small molecules on Ru, Rh and Ir, derived from measurements, the mean absolute error was 0.33 eV (29% of the mean size) in rev-vdW-DF2, 0.49 (43%) in r²SCAN+rVV10, 0.33 (29%) in optB88-vdW and 0.29 (25%) in RPBE. In rev-vdW-DF2, all of them were too strong. RPBE's error is mostly that of NH₃ and two alkanes, which it binds too weakly or not at all. In rev-vdW-DF2, 7 differences between them of over 0.2 eV (0.61 on average) were 25% off, and 100% had the right sign. So rev-vdW-DF2 missed our pass mark (0.2 eV and 25%, with differences under 50% off and 85% right in sign). Trends between faces are barely tested. No measured case had a halogen, a precursor or a large ligand, or was on Mo or a compound.", "In all 26 whole reactions that were checked against tabulated enthalpies (of metal halides, carbonyls and RuO₄), all four methods put the way from the gaseous precursor to the film too far uphill, by a mean 1.6 to 1.9 eV a molecule (47% to 57% of the mean size). Their spread doesn't show this error, and how it's shared among the steps is unknown.", "That check is of clean faces. Among spectators only two values were checked, water's binding among O on Ru and CO's barrier to burning among O on Rh (with 0.44 of a layer, against the measured 0.5), and the mean absolute error was 0.18 eV (20% of the mean size) in rev-vdW-DF2, 0.33 (37%) in r²SCAN+rVV10, 0.18 (21%) in optB88-vdW and 0.27 (30%) in RPBE. These are too few for a pass.", "A lower arrangement may exist. A fragment that is no step's reactant has seldom had such a start.", "Of 161 random states and tops on covered faces, a search twice as long from another seed found one lower by over 0.1 eV for 29 (18%), by 1.12 eV at most, and only a higher one for 25. It found one for 1 of the 2 that had none.", "In 14 random cases with no spin in the narrower cells, VASP's r²SCAN+rVV10 gave the saddles' heights over their two ends within 0.008 eV of this program's on average (1.0% of their mean size), and 0.04 eV at worst."], "search": "The learned potential PET-MAD relaxed 56 starts, and then 32 changes to the lowest. Some were set aside, as it broke up (1 start); one of the slab's atoms left its site (1 start). Another learned potential relaxed the lowest again. DFT relaxed 5 of the proposed structures.", "reaction": "Mo(solid) + 2 CH4(g) + 2 H2O(g) → Mo(CO)2* + 6 H2(g)", "its_energy_eV": {"covered": {"rev-vdW-DF2": 3.19, "r²SCAN+rVV10": 3.76, "optB88-vdW": 2.88, "RPBE": 4.08, "range": "1.20 eV, 35% of their mean size (0.88 eV without RPBE)", "signs": "agree"}, "clean": {"rev-vdW-DF2": 1.98, "r²SCAN+rVV10": 2.27, "optB88-vdW": 1.87, "RPBE": 3.02}}, "rise_from_the_clean_face_eV": {"rev-vdW-DF2": 1.21, "r²SCAN+rVV10": 1.49, "optB88-vdW": 1.01, "RPBE": 1.05, "range": "0.48 eV, 40% of their mean size (0.48 eV without RPBE)", "signs": "agree"}, "in_rev-vdW-DF2": {"bonded": "Mo to 4 Mo; Mo to a spectator's N (×2)", "bonded_on_the_clean_face": "Mo to 4 Mo; C to 3 Mo (×2); O to 1 Mo (×2)", "bonds_to_the_slab_Å": {"Mo1–Mo(s)": [2.59, 2.65, 2.9, 3.0]}, "own_bonds_Å": {"Mo1–C2": 2.08, "C2–O3": 1.15, "Mo1–C4": 2.01, "C4–O5": 1.17}, "bader_charge_e": 0.46, "bader_charges_e": {"Mo1": 1.11, "C2": 0.88, "O3": -1.07, "C4": 0.67, "O5": -1.12}, "work_function_eV": {"the_layer_alone": 5.67, "with_it": 5.36}, "wavenumbers_cm-1": "38 73 84 106 162 172 193 345 387 409 434 472 499 1850 2004", "to_the_nearest_spectators_Å": ["Mo1–N(l) 2.07", "Mo1–N(l) 2.15", "O5–N(l) 3.48"], "structure_Å": "Mo1 0.00 0.00 1.82; C2 -1.66 -0.16 3.07; O3 -2.52 -0.34 3.81; C4 0.23 -1.90 2.43; O5 0.22 -3.03 2.76; Mo(s) -0.91 -1.36 -0.18; Mo(s) -2.03 1.15 -0.06; Mo(s) 1.87 -1.33 0.05; Mo(s) 0.69 1.14 -0.47; N(l) 1.89 0.36 1.07; N(l) -0.54 1.92 1.04; N(l) -0.89 -5.83 1.01"}, "doubts": ["Some of these results are doubtful; see the notes after them."], "notes_on_the_results": {"doubts": ["Mo(CO)2*, with the layer, moves an atom of the slab by about 0.8 Å, so it doesn't simply lie on the face as that was cut."]}, "run_times": ["a search for a fragment's layers with the learned potential PET-MAD (86 atoms): 2,232 s on 16 vCPUs (AMD EPYC).", "anneals by molecular dynamics, and relaxations with a learned potential, and not DFT (76 atoms): 91 s on one shared H100.", "relaxations with a learned potential, and not DFT, 2 runs (76 to 81 atoms): 1 to 3 s each on one shared H100.", "rev-vdW-DF2 relaxation of a slab in our DFT code, 10 runs (76 to 81 atoms): 52 to 990 s each on 16 vCPUs (AMD EPYC, Intel Xeon).", "rev-vdW-DF2 single point on a slab in our DFT code, with a search for lower electronic states, 4 runs (76 to 81 atoms): 31 to 1,540 s each on 16 vCPUs (AMD EPYC, Intel Xeon).", "a search for a fragment's poses with the learned potential PET-MAD (69 atoms): 165 s on 16 vCPUs (AMD EPYC).", "a search for a fragment's poses among spectators with the learned potential PET-MAD (81 atoms): 640 s on 16 vCPUs (AMD EPYC).", "r²SCAN+rVV10 single point on a slab in our DFT code, with a search for lower electronic states, 2 runs (76 to 81 atoms): 251 to 327 s each on 16 vCPUs (Intel Xeon).", "optB88-vdW single point on a slab in our DFT code, with a search for lower electronic states, 2 runs (76 to 81 atoms): 73 to 192 s each on 16 vCPUs (AMD EPYC, Intel Xeon).", "RPBE single point on a slab in our DFT code, with a search for lower electronic states, 2 runs (76 to 81 atoms): 50 to 165 s each on 16 vCPUs (AMD EPYC, Intel Xeon).", "rev-vdW-DF2 force constants of an adsorbate by finite differences in our DFT code (81 atoms): 1,071 s on 16 vCPUs (Intel Xeon)."]}